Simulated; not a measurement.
{"formula": "ZnPdF6", "space_group": "R-3", "property": "point defect", "of": {"defect": "interstitial Pd"}, "method": {"name": "r²SCAN supercell at one k-point, searched from several starting structures in PBEsol, corrected for its size, and set against HSE06's band edges", "program": "VASP 6.6.1, with our DFT code for the band edges and the permittivity, and pydefect 0.10.1 for the correction"}, "notes": ["Charges from +4 to −2 were calculated, in a supercell of 64 atoms whose images lie 9.9 Å apart. There, at one mean-value k-point, away from Γ, VASP relaxed 24 defect structures with PBEsol, and then, with r²SCAN, the best at each charge that the defect held. A relaxation stops, often at its first step in the second functional, once it is predicted to gain under 4 meV more in the first or 8 meV in the second, and that gain is counted. One that runs out of steps may have up to 50 meV left. The size correction (after Kumagai and Oba) uses a static permittivity of 6.0 to 7.0 by axis.", "Each charge's spin was chosen at a k-point that splits degenerate levels, and in PBEsol unless another came close there, so a higher one may be the true one. Only its likeliest places were calculated, so a lower one may have been missed. Only the nearest neighbours are listed, so longer bonds may be left out.", "The remaining notes are on the crystal's structure and ground state.", "In our tests on compounds of Rh, Ir, Pd, Pt or Au with oxygen or a halogen, the gap in r²SCAN was typically 30 to 50% narrower than HSE06's, which may itself be too wide."], "caution": "Some of these results are doubtful; see the notes after them.", "structure": {"cell": {"a": 4.954, "c": 13.646}, "sites": [["Zn", "3a", 0, 0, 0], ["Pd", "3b", 0, 0, 0.5], ["F", "18f", 0.0102, 0.3594, 0.2485]], "relaxed_in": "r²SCAN", "starting_structure": "a measured one from the Crystallography Open Database"}, "values": {"stable_charges": null, "transition_levels": null, "formation_energy_with_fermi_level_at_valence_band_top_eV": null, "formation_energy_with_fermi_level_in_mid_gap_eV": null}, "ground_state": {"method": "r²SCAN", "program": "our DFT code", "energy_above_hull_meV_per_atom": 0, "magnetic_order": "none"}, "notes_on_the_results": {"notes": ["The band edges are HSE06's, by our DFT code, 3.9 eV apart. Aligned by the mean electrostatic potential, HSE06's valence-band top lies 1.31 eV below r²SCAN's, and its conduction-band bottom 0.46 eV above r²SCAN's, whose gap is 2.09 eV with the supercell's settings. Unless it is said below, a deep level stays put while those edges move, so its depth changes by that edge's shift.", "The defect's levels aren't settled, since at a charge of −2 a run didn't finish or didn't settle.", "The study goes on without counting those runs of the defect, so none of the numbers below is settled. As the Fermi level rises through the gap, the defect's charge goes from +3 to +2, then +1, then 0. (+3/+2) lies 1.07 eV above the valence-band top and 2.79 eV below the conduction-band bottom. (+2/+1) lies 1.98 eV above the valence-band top and 1.89 eV below the conduction-band bottom. (+1/0) lies 2.97 eV above the valence-band top and 0.89 eV below the conduction-band bottom.", "At a charge of +3, with one unpaired electron and 70% of the atoms' spin on one Pd, it has 6 F at 1.95 to 2.19 Å, and one Zn atom has moved 1.9 Å away from it. At a charge of +2, with two unpaired electrons and 76% of the atoms' spin on one Pd, it has 6 F at 2.10 to 2.20 Å. At a charge of +1, with three unpaired electrons and 73% of the atoms' spin on two Pd, it has 6 F at 2.10 to 2.18 Å. At a charge of 0, with four unpaired electrons and 67% of the atoms' spin on two Pd, it has 6 F at 2.11 to 2.16 Å.", "Formation energy, not settled: 1.84 eV with the Fermi level in mid-gap (−3.10 eV at the valence-band top and 2.92 eV at the conduction-band bottom), under the conditions of growth that favour the defect most, with a chemical potential, counted from the element at 0 K, of −1.41 eV for Pd, in equilibrium with solid ZnF₂ from the Materials Project and solid PdF₃ from our own calculations. Under the conditions that favour it least, it costs 1.67 eV more. Where the energy is below zero, the defect would form until it had moved the Fermi level.", "At a charge of +1 the defect can capture a hole from the valence-band top, which frees 1.98 eV. Its luminescence isn't settled, since its levels aren't, so these numbers are only for information. The atoms then move, by 2.3 amu^½ Å in mass-weighted distance, and give 0.87 eV to phonons, so the emission peaks at 1.11 eV. Of that relaxation, 0.17 eV is the correction for the cell's size, mostly for the ions' polarisation beyond it. The motion and its forces are only those within the cell. By the forces that set off that motion, the phonons' mean energy is 41 meV, and so the Huang–Rhys factor is 21. That makes the band 0.44 eV wide at half its height in the cold, and 0.55 eV at 300 K. The two states' parabolas cross 0.35 eV up, which is the classical barrier to capture without light. Any error in HSE06's gap passes into these energies.", "At a charge of −2 at least one starting structure didn't settle, or rearranged the whole cell, and is left out. Where Pd has a partly filled d or f shell, its levels are less sure, since r²SCAN misplaces such a shell.", "These further numbers aren't settled. A state at a charge of −1 isn't counted, since a carrier is too loosely held for this method to be trusted on its energy. If it is counted, then by r²SCAN's own states, at +4, +3, +2, +1, 0, −1 and −2, (0/−1) lies 0.00 eV below the conduction-band bottom. A carrier in a wide orbital is counted from its band edge there, and moves with it from r²SCAN to HSE06. The energy of so spread an electron depends on the cell. At its one k-point, the perfect crystal's lowest empty level lies 0.07 eV above the conduction-band bottom."], "on_the_method": {"known_error": "This sort of defect wasn't checked systematically, but donors' levels deeper than 0.1 eV were 0.4 eV from measured ones on average, and anion vacancies' 0.6 eV; formation energies were 0.5 eV off for Schottky and Frenkel pairs, nearly all in halides, and a like calculation of neutral oxygen vacancies was 0.8 eV off."}}, "run_times": {"this_property": ["Our DFT code, r²SCAN single point (8 atoms, 100 k-points): 5 s on 4 vCPUs (AMD EPYC).", "Our DFT code, HSE06 single point with band energies (8 atoms, 100 k-points, bands at 1 k-point): 22 s on 16 vCPUs (AMD EPYC).", "Our DFT code, r²SCAN single point with band energies (8 atoms, 6×6×6 k-mesh, bands at 4 k-points): 6 s on 4 vCPUs (AMD EPYC).", "Our DFT code, r²SCAN DFPT Γ-point phonons, permittivity and Born charges with their ground state (8 atoms, 196 k-points, further k-points of its own for the field's response): 17 s on 16 vCPUs (AMD EPYC).", "pydefect, finite-size charge corrections, 27 runs: 2 to 3 s each on 4 vCPUs, summing to 60 s.", "Its runs, timed or not, include those on the perfect crystal, and any on an element, but not those behind its hull of competing phases."]}}